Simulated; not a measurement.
{"material": "amorphous Al₅₈Bi₄₂ oxide", "family": "optical oxide films and glasses", "design": {"base": "Al", "second": "Bi", "second_percent": 42, "third": null, "third_percent": 0, "fourth": null, "fourth_percent": 0}, "nominal_atomic_percent": {"Al": 23.2, "Bi": 16.8, "O": 60.0}, "method": "One cell of this glass, which learned potentials quenched from the melt and DFT then relaxed. One cell's values scatter about the glass's. Springs kept the hot anions from pairing. So fast a quench leaves more disorder than a real glass has, and the composition may really crystallise or unmix. VASP then calculated the cells in r²SCAN+rVV10 at one k-point, without spin. A cell counts as relaxed if no force is over 0.15 eV/Å. A learned potential proposes how the ions follow a strain or a field, and directions in which it slides are pinned. That can leave one cell's modulus a fifth too high. The moduli are Voigt's averages, an upper bound. Neighbours are counted within 1.32 times the cation's usual distance to its three nearest anions, and their means are over the cations. The mean bond length averages each kind of bond's median. The formation energy is from the elements' crystals and molecules, whose runs had their own cutoff and k-meshes, with no correction. The electrons' responses are plain r²SCAN's. The spectrum is of independent electrons on a finer mesh, with the empty bands raised by HSE06's shift. Tauc's line is fitted where α is 30,000 to 200,000 per cm, and no gap is given where it ends well below the cells' lowest transitions. The index is at 633 nm, from ε∞ in a finite field, with that spectrum's dispersion.", "check_against_measurements": {"summary": "Against measurements on dense films and bulk glasses of oxides and oxynitrides, this method's mean error, and its root-mean-square error in a change, were: density 1% low and 5% (45 cases); Young's modulus 18% low and 21% (29 cases); index 1% high and 3% (34 cases); dielectric constant κ 3% low and 37% (76 cases); Tauc gap 13% low and 23% (31 cases, and 1 with no value). Over amorphous materials of all sorts, they were 1% high and 2% for 50 bond lengths, and 1% high and 13% for 53 coordination numbers. No formation energy or thermal conductivity was compared.", "properties": {"density": {"bar": "met", "least_change_taken_as_resolved": "12%"}, "Young's modulus": {"bar": "missed, with an error in a change of 21% (23% among films), against a bar of 11% and 64% for predicting no change", "least_change_taken_as_resolved": "26%"}, "refractive index": {"bar": "missed, with an error in a change of 4.1% among films, against a bar of 3.5% and 19% for predicting no change", "least_change_taken_as_resolved": "7%"}, "dielectric constant κ": {"bar": "missed, with an error in a change of 37% (45% among films), against a bar of 15% and 90% for predicting no change", "least_change_taken_as_resolved": "57%"}, "Tauc gap": {"bar": "missed, with an error in a change of 23%, against a bar of 9% and 39% for predicting no change", "least_change_taken_as_resolved": "26%"}, "mean bond length": {"bar": "missed, with an error in a change of 2.7% among films, against a bar of 2% and 22% for predicting no change", "least_change_taken_as_resolved": "4%"}, "mean coordination number": {"bar": "missed, with an error in a change of 13% (15% among films), against a bar of 10% and 69% for predicting no change", "least_change_taken_as_resolved": "17%"}}}, "atoms_in_the_cell": {"Al": 23, "Bi": 17, "O": 60}, "density_g_per_cm3": 6.383, "youngs_modulus_gpa": 102.823, "mean_coordination": 4.975, "mean_bond_length_angstrom": 2.057, "formation_energy_ev_per_atom": -2.427, "bulk_modulus_gpa": 72.703, "shear_modulus_gpa": 40.664, "failures": [], "structure_from_the_learned_potential": {"cubic_cell_side_angstrom": 11.068, "positions_angstrom": {"Al": [[4.636, 10.207, 7.98], [2.332, 10.369, 9.808], [8.946, 1.163, 10.739], [0.303, 8.428, 7.774], [3.936, 6.732, 2.979], [4.185, 7.837, 9.979], [10.693, 10.427, 9.338], [7.883, 5.07, 9.341], [8.111, 4.682, 4.495], [4.181, 4.913, 6.665], [3.564, 1.893, 10.074], [5.566, 10.518, 5.099], [9.437, 2.261, 8.328], [1.933, 8.531, 2.747], [0.568, 3.213, 9.899], [5.629, 3.423, 10.937], [0.085, 9.624, 4.743], [2.847, 0.035, 3.82], [6.356, 0.774, 9.491], [1.144, 4.901, 4.177], [6.994, 8.486, 3.515], [10.03, 6.863, 3.228], [2.081, 5.751, 8.812]], "Bi": [[4.708, 10.019, 1.128], [7.816, 8.788, 9.67], [2.943, 8.299, 6.126], [9.156, 9.766, 1.805], [9.864, 3.992, 1.73], [8.481, 10.772, 6.409], [7.13, 1.571, 2.709], [1.303, 1.076, 1.357], [2.619, 5.079, 0.741], [4.086, 3.263, 3.656], [1.882, 2.688, 7.123], [6.524, 6.252, 1.146], [6.713, 2.847, 6.687], [6.539, 6.924, 6.795], [10.514, 6.804, 10.764], [10.363, 5.458, 6.595], [10.373, 2.213, 4.796]], "O": [[8.822, 2.674, 3.437], [2.521, 1.768, 3.518], [9.446, 4.01, 5.451], [11.056, 6.192, 4.529], [3.288, 9.183, 10.687], [8.682, 8.008, 0.385], [1.185, 6.92, 7.903], [9.289, 10.511, 10.526], [6.77, 0.701, 5.385], [5.828, 4.938, 7.29], [7.899, 1.542, 9.397], [10.813, 6.153, 1.714], [10.152, 0.522, 8.135], [8.77, 5.392, 3.028], [0.943, 4.993, 9.923], [10.098, 2.351, 10.153], [3.26, 6.352, 9.968], [2.055, 2.387, 9.297], [6.667, 3.701, 4.712], [8.722, 1.066, 1.387], [6.549, 3.032, 1.301], [9.8, 10.808, 4.604], [9.989, 8.736, 8.855], [8.68, 8.012, 3.258], [0.847, 10.949, 10.609], [1.05, 3.092, 0.604], [10.9, 8.648, 6.146], [5.661, 7.435, 2.989], [9.161, 5.275, 10.573], [3.991, 3.408, 5.735], [5.654, 7.82, 10.989], [3.217, 0.797, 0.398], [4.178, 6.524, 5.991], [11.036, 3.276, 8.013], [1.087, 4.293, 5.828], [5.305, 2.164, 9.676], [8.034, 6.118, 5.568], [1.68, 10.365, 4.904], [7.112, 9.865, 2.352], [3.864, 3.464, 0.027], [4.629, 5.46, 1.791], [6.6, 9.093, 5.082], [2.385, 10.185, 2.34], [6.165, 10.791, 10.863], [1.25, 9.689, 8.551], [4.595, 11.026, 3.746], [7.811, 6.722, 8.659], [8.363, 3.85, 8.16], [8.782, 1.841, 6.564], [3.581, 0.23, 8.924], [2.89, 4.554, 7.817], [0.282, 3.672, 3.257], [2.733, 7.331, 1.746], [4.489, 8.49, 8.378], [6.42, 4.853, 10.326], [4.278, 10.103, 6.26], [0.219, 8.538, 3.25], [2.82, 5.128, 3.578], [3.088, 7.998, 4.042], [6.245, 10.855, 8.064]]}}, "structure_relaxed_by_dft": {"cubic_cell_side_angstrom": 11.012, "positions_angstrom": {"Al": [[4.614, 10.148, 7.939], [2.324, 10.378, 9.841], [8.886, 1.168, 10.705], [0.305, 8.414, 7.753], [3.938, 6.692, 2.986], [4.176, 7.783, 9.924], [10.631, 10.365, 9.327], [7.819, 5.063, 9.273], [8.061, 4.628, 4.428], [4.174, 4.871, 6.618], [3.548, 1.886, 10.029], [5.547, 10.466, 5.071], [9.387, 2.249, 8.29], [1.935, 8.476, 2.709], [0.558, 3.206, 9.834], [5.603, 3.417, 10.875], [0.078, 9.575, 4.708], [2.844, 0.033, 3.792], [6.309, 0.785, 9.437], [1.125, 4.853, 4.148], [6.982, 8.469, 3.508], [9.98, 6.82, 3.202], [2.073, 5.725, 8.759]], "Bi": [[4.701, 9.908, 1.151], [7.735, 8.766, 9.646], [2.926, 8.253, 6.101], [9.162, 9.733, 1.805], [9.787, 3.951, 1.667], [8.463, 10.689, 6.385], [7.089, 1.525, 2.7], [1.27, 1.107, 1.408], [2.592, 5.055, 0.76], [4.134, 3.283, 3.597], [1.885, 2.644, 7.07], [6.549, 6.209, 1.164], [6.686, 2.827, 6.651], [6.503, 6.911, 6.738], [10.468, 6.792, 10.699], [10.254, 5.448, 6.57], [10.329, 2.208, 4.767]], "O": [[8.717, 2.717, 3.446], [2.539, 1.761, 3.435], [9.359, 3.971, 5.439], [10.988, 6.149, 4.514], [3.277, 9.12, 10.627], [8.613, 7.956, 0.419], [1.188, 6.904, 7.851], [9.191, 10.449, 10.49], [6.744, 0.709, 5.336], [5.808, 4.908, 7.275], [7.85, 1.555, 9.356], [10.785, 6.1, 1.707], [10.079, 0.496, 8.109], [8.696, 5.389, 2.971], [0.919, 4.993, 9.872], [10.042, 2.343, 10.118], [3.271, 6.29, 9.911], [2.049, 2.384, 9.258], [6.559, 3.729, 4.664], [8.764, 1.075, 1.427], [6.58, 3.014, 1.25], [9.741, 10.752, 4.539], [9.94, 8.675, 8.849], [8.656, 7.99, 3.255], [0.786, 10.871, 10.623], [1.022, 3.113, 0.605], [10.81, 8.637, 6.132], [5.648, 7.43, 2.972], [9.09, 5.258, 10.525], [3.974, 3.358, 5.705], [5.646, 7.806, 10.943], [3.137, 0.733, 0.336], [4.181, 6.477, 5.917], [10.98, 3.247, 7.98], [1.031, 4.202, 5.774], [5.27, 2.188, 9.585], [8.029, 6.077, 5.529], [1.663, 10.335, 4.88], [7.099, 9.871, 2.372], [3.849, 3.39, 0.112], [4.64, 5.388, 1.846], [6.587, 9.043, 5.091], [2.376, 10.131, 2.314], [6.141, 10.77, 10.829], [1.257, 9.662, 8.548], [4.591, 10.941, 3.696], [7.774, 6.712, 8.596], [8.323, 3.84, 8.111], [8.738, 1.821, 6.54], [3.578, 0.236, 8.872], [2.866, 4.534, 7.752], [0.27, 3.625, 3.216], [2.758, 7.286, 1.714], [4.496, 8.421, 8.315], [6.36, 4.862, 10.264], [4.25, 10.067, 6.219], [0.228, 8.481, 3.225], [2.798, 5.109, 3.567], [3.081, 7.97, 4.011], [6.238, 10.777, 8.026]]}}, "run_times": ["melt and quench on the learned potential PET-MAD-S 1.6, 5 runs (100 atoms): 4,340 to 6,376 s each on 4 vCPUs (AMD EPYC, Intel Xeon).", "r²SCAN+rVV10 relaxation in VASP, 6 runs (100 atoms): 264 to 499 s each on 16 vCPUs (AMD EPYC, Intel Xeon).", "r²SCAN response to a field in VASP, 3 runs (100 atoms): 919 to 3,512 s each on 16 vCPUs (AMD EPYC, Intel Xeon).", "r²SCAN response to a field in VASP (again, by damped steps, as the Born charges had missed their sum rule) (100 atoms): 1,968 s on 16 vCPUs (AMD EPYC).", "r²SCAN+rVV10 force constants in VASP, 2 runs (100 atoms): 418 to 558 s each on 16 vCPUs (AMD EPYC, Intel Xeon).", "r²SCAN+rVV10 elastic constants in VASP, 6 runs (100 atoms): 569 to 1,208 s each on 16 vCPUs (AMD EPYC, Intel Xeon).", "HSE06 levels in VASP, 4 runs (100 atoms): 149 to 296 s each on 16 vCPUs (AMD EPYC).", "r²SCAN optical spectrum in VASP, 4 runs (100 atoms): 370 to 685 s each on 16 vCPUs (AMD EPYC, Intel Xeon).", "r²SCAN response to a field in VASP (again, by damped steps, as the Born charges had missed their sum rule), with no result, 2 runs: 1,603 to 3,013 s each on 16 vCPUs (AMD EPYC, Intel Xeon).", "r²SCAN response to a field in VASP, with no result: 3,065 s on 16 vCPUs (AMD EPYC).", "melt and quench on the learned potential PET-MAD-S 1.6 (with VASP's single points, to correct its pressure) (100 atoms): 5,811 s on 4 vCPUs (AMD EPYC)."]}